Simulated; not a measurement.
{"series": "Capture at the (+2/+1) level of Se on a group-IV site, in several hosts", "what_changes": "the host", "about": "These values are gathered from the members' own records, and the series may have further members that aren't given here. A pair of members is compared in the methods that have both. The methods disagree on it if two put it in opposite orders, each by more than any stated margin, and it's otherwise too close to tell if one is within that margin. Signs are counted likewise. A percentage is null where the mean size is within the margin. Agreement between methods doesn't show that they're right.", "quantities": [{"quantity": "the level above the valence band, in eV", "methods_and_checks": ["DFT, in supercells of 120 to 224 sites, with the screened hybrid HSE06, r²SCAN with 1/ε∞ of exact exchange (DD-r²SCAN), the middle-range hybrid HISS and plain r²SCAN. Each has its own band edges and its own curves, along the line between the two charges' minima. A small v is a vacancy. HSE06's levels passed their lab check, missing 55 measured ones, mostly in Si, Ge and GaN, by 0.13 eV on average (10% of the gap), while HISS's and r²SCAN's failed it. HSE06's differences within a host missed by 0.14 eV, nearly their own mean size, its only three in oxides were about 0.4 eV too shallow, and no gate oxide or silicon nitride was checked."], "members": [{"member": "Se_Ge in germanium", "HSE06": 0.3, "DD-r²SCAN": 0.2, "HISS": 0.51, "r²SCAN": 0.04}, {"member": "Se_Si in SiGe, ordered as zinc blende (the real alloy is random)", "HSE06": 0.43, "DD-r²SCAN": 0.35, "HISS": 0.65, "r²SCAN": 0.15}, {"member": "Se_Si in silicon", "HSE06": 0.53, "DD-r²SCAN": 0.46, "HISS": 0.8, "r²SCAN": 0.21}, {"member": "Se_C in 4H-SiC", "note": "It lies on the hexagonal site of C.", "HSE06": 2.51, "DD-r²SCAN": 2.6, "HISS": 2.91, "r²SCAN": 2.01}, {"member": "Se_C in diamond", "note": "Its own record has further notes.", "HSE06": 2.91, "DD-r²SCAN": 3.02, "HISS": 3.41, "r²SCAN": 2.31}], "agreement": {"all methods": {"on_each_member's_sign": {"agree": 5, "disagree": 0}, "on_each_pair's_order": {"agree": 10, "disagree": 0}}, "DD-r²SCAN against HSE06": {"on_each_member's_sign": {"agree": 5, "disagree": 0}, "on_each_pair's_order": {"agree": 10, "disagree": 0}, "mean_difference": -0.01, "mean_absolute_difference_as_percent_of_the_mean_size": 6.7, "mean_absolute_difference_in_changes_between_members_as_percent_of_their_mean_size": 8.1}, "HISS against HSE06": {"on_each_member's_sign": {"agree": 5, "disagree": 0}, "on_each_pair's_order": {"agree": 10, "disagree": 0}, "mean_difference": 0.32, "mean_absolute_difference_as_percent_of_the_mean_size": 24.0, "mean_absolute_difference_in_changes_between_members_as_percent_of_their_mean_size": 10.4}, "r²SCAN against HSE06": {"on_each_member's_sign": {"agree": 5, "disagree": 0}, "on_each_pair's_order": {"agree": 10, "disagree": 0}, "mean_difference": -0.392, "mean_absolute_difference_as_percent_of_the_mean_size": 29.3, "mean_absolute_difference_in_changes_between_members_as_percent_of_their_mean_size": 12.3}}}, {"quantity": "the mean of the two charges' relaxation energies, in eV", "methods_and_checks": ["DFT, in supercells of 120 to 224 sites, with the screened hybrid HSE06, r²SCAN with 1/ε∞ of exact exchange (DD-r²SCAN), the middle-range hybrid HISS and plain r²SCAN. Each has its own band edges and its own curves, along the line between the two charges' minima. A small v is a vacancy. These missed their lab check: 20 in HSE06, mostly in GaN, were too large by 0.17 eV on average (53% of their mean), as an offset and not a factor, though changes within a host were good to 28%."], "members": [{"member": "Se_Ge in germanium"}, {"member": "Se_Si in SiGe, ordered as zinc blende (the real alloy is random)"}, {"member": "Se_Si in silicon"}, {"member": "Se_C in 4H-SiC", "note": "It lies on the hexagonal site of C. HSE06's, DD-r²SCAN's, HISS's and r²SCAN's rest on an extended curve.", "HSE06": 0.46, "DD-r²SCAN": 0.6, "HISS": 0.6, "r²SCAN": 0.47}, {"member": "Se_C in diamond", "note": "Its own record has further notes.", "HSE06": 0.59, "DD-r²SCAN": 0.6, "HISS": 0.63, "r²SCAN": 0.56}]}, {"quantity": "the classical barrier to capturing an electron, in eV, where the level is in the gap and the curves give one under 2.5", "methods_and_checks": ["DFT, in supercells of 120 to 224 sites, with the screened hybrid HSE06, r²SCAN with 1/ε∞ of exact exchange (DD-r²SCAN), the middle-range hybrid HISS and plain r²SCAN. Each has its own band edges and its own curves, along the line between the two charges' minima. A small v is a vacancy. These missed their lab check: half of 16 in HSE06 were 0.12 to 2.3 eV where the measured activation energy is under 0.09, so a high one doesn't show that the real capture is slow."], "members": [{"member": "Se_Ge in germanium", "note": "HSE06's is over 2.5."}, {"member": "Se_Si in SiGe, ordered as zinc blende (the real alloy is random)", "note": "HSE06's is over 2.5."}, {"member": "Se_Si in silicon", "note": "HSE06's is over 2.5."}, {"member": "Se_C in 4H-SiC", "note": "It lies on the hexagonal site of C. HSE06's is 0.0 to 0.1, by where the extension begins. DD-r²SCAN's, HISS's and r²SCAN's rest on an extended curve.", "r²SCAN": 0.09}, {"member": "Se_C in diamond", "note": "Its own record has further notes. HSE06's rests on an extended curve."}]}, {"quantity": "the classical barrier to capturing a hole, in eV, where the level is in the gap and the curves give one under 2.5", "methods_and_checks": ["DFT, in supercells of 120 to 224 sites, with the screened hybrid HSE06, r²SCAN with 1/ε∞ of exact exchange (DD-r²SCAN), the middle-range hybrid HISS and plain r²SCAN. Each has its own band edges and its own curves, along the line between the two charges' minima. A small v is a vacancy. These missed their lab check: half of 16 in HSE06 were 0.12 to 2.3 eV where the measured activation energy is under 0.09, so a high one doesn't show that the real capture is slow."], "members": [{"member": "Se_Ge in germanium", "r²SCAN": 0.01}, {"member": "Se_Si in SiGe, ordered as zinc blende (the real alloy is random)"}, {"member": "Se_Si in silicon", "note": "HSE06's is over 2.5."}, {"member": "Se_C in 4H-SiC", "note": "It lies on the hexagonal site of C."}, {"member": "Se_C in diamond", "note": "Its own record has further notes. HSE06's is over 2.5."}]}]}